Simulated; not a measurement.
{"material": "A free film of rutile (P4₂/mnm) TiO2 with (100) faces, 6 layers of cations thick, in a 2×2 cell, at its crystal's own lattice, with 1 × (O replaced by 2 F) on each face of the cell", "series": ["A free film of rutile (P4₂/mnm) TiO2 with (100) faces, 6 layers of cations thick, in a 2×2 cell, at its crystal's own lattice, with both faces ended alike. What changes is the ending.", "A free film of rutile (P4₂/mnm) TiO2 with (100) faces, 6 layers of cations thick, in a 2×2 cell, at its crystal's own lattice, with n × (O replaced by 2 F) on each face of the cell. What changes is the number n."], "method": "Plane-wave PAW DFT in VASP 6.6.1, with static nuclei and a 600 eV cutoff, on a neutral periodic film of Ti24O46F4 with 14 Å of vacuum and a dipole correction. It was cut from the crystal's r²SCAN+rVV10 structure (indexed on a cell of 4.584, 4.584 and 2.951 Å at 90.0°, 90.0° and 90.0°), with a face of 5.901 × 9.168 Å at 90.0°. Energies are on a 2×1 k-mesh that is shifted off Γ. Levels are on a 2×2 one with Γ, which can miss a band's edge, and so are HSE06's energies, as differences from r²SCAN+rVV10's. One-shot HSE06 is HSE06's energy and levels on r²SCAN+rVV10's orbitals, without self-consistency. There is no vibrational energy, substrate or electrode. The learned potential PET-MAD, with an electrostatic term of ours, relaxed 512 arrangements of a face on 1 cut of the crystal, with the inside held, and then 48 whole films. With its steps, r²SCAN+rVV10 relaxed 4 structures, and this is the lowest that keeps the phase. The others ended +0.01, +0.08 and +0.12 eV from it. No larger cell was searched, and no other phase unless the film fell into it. Its cations were cut only as they can be in the face's smallest cell. Every atom was free, with no symmetry. The other functionals' values are single points on that structure and on its crystal's. By our own marks, a film keeps its phase if at most a twentieth of its middle layers' bonds break, as few are new, and as vectors they lie within 0.35 Å of the crystal's on average. A bond that moves by over 1.2 Å counts as broken.", "known_errors": ["We have no measured energy for this sort of ending.", "The crystals' ionisation energies in HSE06, one-shot or self-consistent, against 9 from photoemission on oxides and GaN: 7% off on average (our mark is 10%), and 3 are too large in size; the changes between them are 71% off (mark 50%), and 24 of 27 go the right way. This missed our marks.", "A search with twice the effort, from another seed, found a lower form, by over 0.02 J/m², in 3 of 34 films with an ending or moved ions that keep their phase. The largest gain was 0.09 J/m², or 8% of their mean surface energy.", "The records give the forms so found, but a film with no such start may have missed as much.", "In PBEsol, Quantum ESPRESSO's energies for each area differ from VASP's by 1.1% on average, in 82 of our bare films.", "On average over the 83 of our bare TiO2 films that had both, one-shot HSE06 differs from self-consistent HSE06 by 1.2% in the energy for each area, -0.04 eV (-0.4%) in the ionisation energy and +0.40 eV (+10.1%) in the gap.", "All these functionals put the anatase, brookite and α-PbO₂-type crystals under rutile, but calorimetry has the first two 27 and 7 meV per cation over it (Ranade et al., 2002), so comparisons of TiO2's phases are biased against rutile."], "thickness_at_the_crystal's_density_nm": 1.38, "r²SCAN+rVV10_phase": "Of the 72 bonds that its middle has as cut, it has broken 0, and it has made 0 new. As vectors they lie 0.10 Å from the crystal's. The coordination there is 5.9. So it keeps its phase.", "energies": {"about": "The film's energy over that of its crystal and the gases, for the area of its two faces, so it's their mean. The cell takes up 4 HF and gives off 2 H2O, as free molecules at 0 K.", "surface_energy_J_per_m2": {"r²SCAN+rVV10": 0.668, "r²SCAN": 0.442, "PBEsol": 0.397, "LDA": 0.589, "one-shot HSE06": 0.348, "spread_as_percent_of_the_main_value": 48}, "the_compound's_usual_phase": "rutile (P4₂/mnm)", "the_film's_energy_over_that_phase's_crystal_and_the_gases_meV_per_cation": {"r²SCAN+rVV10": 188.0, "r²SCAN": 124.3, "PBEsol": 111.8, "LDA": 165.9, "one-shot HSE06": 98.0}, "coverage": "1.85 × (O replaced by 2 F) per nm²", "energy_of_the_change_from_the_bare_film_eV": {"for": "each (O replaced by 2 F)", "r²SCAN+rVV10": -1.674, "r²SCAN": -1.616, "PBEsol": -1.404, "LDA": -1.632, "one-shot HSE06": -1.363, "methods_agree_on_the_sign": "yes"}}, "r²SCAN+rVV10_stress": {"about": "The film's stress beyond its crystal's, as the mean of its two faces. It's positive where a face would shrink, and x is along the cell's first axis.", "surface_stress_N_per_m": {"xx": 1.26, "yy": -0.21, "xy": -0.01}}, "levels_eV": {"the_top's_vacuum_over_the_bottom's": {"r²SCAN+rVV10": 0.03, "r²SCAN": 0.03, "PBEsol": 0.03, "LDA": 0.03}, "about_the_edges": "Against the vacuum beside each face. The film's own edges are its last filled and first empty levels, wherever in the film they lie. The crystal's edges are those of the bulk, placed by the mean potential at the middle layers' cations, so they leave out surface states and confinement.", "the_film's_own_edges": {"r²SCAN+rVV10": {"top": {"ionisation_energy": 8.15, "electron_affinity": 5.54}, "bottom": {"ionisation_energy": 8.12, "electron_affinity": 5.51}, "gap": 2.61}, "one-shot HSE06": {"top": {"ionisation_energy": 8.84, "electron_affinity": 4.63}, "bottom": {"ionisation_energy": 8.81, "electron_affinity": 4.6}, "gap": 4.21}}, "the_crystal's_edges": {"r²SCAN+rVV10": {"top": {"ionisation_energy": 7.88, "electron_affinity": 5.68}, "bottom": {"ionisation_energy": 7.85, "electron_affinity": 5.64}, "gap": 2.2}, "one-shot HSE06": {"top": {"ionisation_energy": 8.57, "electron_affinity": 4.76}, "bottom": {"ionisation_energy": 8.54, "electron_affinity": 4.72}, "gap": 3.81}}, "change_in_the_crystal's_ionisation_energy_from_the_bare_film_as_the_faces'_mean": {"r²SCAN+rVV10": 0.18, "one-shot HSE06": 0.18, "methods_agree_on_the_sign": "yes"}}, "r²SCAN+rVV10_structure": {"about": "Coordinations are Hoppe's effective ones, with their weighted bond lengths. An anion's charge is Bader's, with its hydrogens'. A face's anions are those down to 1.2 Å under its outer layer of cations.", "space_group_within_0.05_A": "P1", "its_cut_leaves_two_like_faces": true, "the_crystal": {"coordination": 6.0, "bond_A": 1.954, "bader_charge_e": 2.37, "anions": ["16 O on 3 cations at 1.95 Å, -1.18 e"]}, "layers_of_cations_from_the_top": {"coordination": [4.4, 5.7, 5.9, 5.9, 5.6, 4.4], "bond_A": [1.874, 1.938, 1.95, 1.95, 1.938, 1.873], "bader_charge_e": [2.3, 2.35, 2.36, 2.36, 2.35, 2.3]}, "spacings_between_them_A": [2.379, 2.331, 2.281, 2.331, 2.384], "their_changes_from_the_crystal's_percent": [3.8, 1.7, -0.5, 1.7, 4.0], "each_face's_anions_and_any_foreign_ones_inside": {"top": ["2 F on 2 cations at 2.00 Å, -0.72 e", "5 O on 2 cations at 1.82 Å, -1.05 e", "2 O on 3 cations at 2.05 Å, -1.25 e"], "bottom": ["2 F on 2 cations at 2.00 Å, -0.72 e", "5 O on 2 cations at 1.82 Å, -1.05 e", "2 O on 3 cations at 2.04 Å, -1.25 e"]}, "cell_A": [[5.901, 0.0, 0.0], [0.0, 9.168, 0.0], [0.0, 0.0, 28.5]], "fractional_positions": {"F": "0.7571 0.9063 0.7545; 0.0296 0.3775 0.6721; 0.7248 0.6277 0.3282; 0.9976 0.1560 0.2455", "O": "0.0121 0.1718 0.7332; 0.5035 0.1553 0.7329; 0.4906 0.6729 0.7327; 0.0108 0.6701 0.7324; 0.9936 0.8877 0.6777; 0.4651 0.3808 0.6758; 0.5110 0.8800 0.6756; 0.7558 0.6114 0.6525; 0.7545 0.1094 0.6504; 0.2569 0.1133 0.6497; 0.2483 0.6236 0.6488; 0.7516 0.4039 0.5930; 0.2525 0.9004 0.5919; 0.7552 0.9021 0.5907; 0.2507 0.4074 0.5907; 0.0033 0.1556 0.5709; 0.5025 0.1559 0.5708; 0.0002 0.6527 0.5701; 0.5042 0.6559 0.5699; 0.0030 0.8570 0.5103; 0.5034 0.3580 0.5098; 0.5012 0.8561 0.5097; 0.0016 0.3578 0.5096; 0.7517 0.1079 0.4905; 0.2538 0.1081 0.4904; 0.2508 0.6058 0.4898; 0.7538 0.6069 0.4892; 0.2507 0.9077 0.4300; 0.7539 0.9041 0.4300; 0.2521 0.4042 0.4288; 0.7518 0.4042 0.4286; 0.5033 0.6568 0.4095; 0.9995 0.1523 0.4087; 0.5027 0.1508 0.4078; 0.0027 0.6531 0.4073; 0.5059 0.8725 0.3511; 0.4987 0.3625 0.3497; 0.0009 0.3582 0.3487; 0.9985 0.8608 0.3475; 0.2894 0.6298 0.3245; 0.2446 0.1286 0.3239; 0.7591 0.1344 0.3222; 0.7433 0.9184 0.2672; 0.2623 0.9204 0.2671; 0.7459 0.4231 0.2665; 0.2550 0.4075 0.2663", "Ti": "0.7700 0.0728 0.7155; 0.7510 0.7377 0.7064; 0.2711 0.2352 0.6997; 0.2493 0.7436 0.6992; 0.5026 0.4953 0.6275; 0.5058 0.9953 0.6213; 0.0007 0.0001 0.6197; 0.9941 0.5053 0.6183; 0.2573 0.2584 0.5421; 0.2582 0.7452 0.5405; 0.7514 0.2485 0.5389; 0.7478 0.7483 0.5382; 0.0073 0.9992 0.4627; 0.0028 0.4977 0.4598; 0.4930 0.0006 0.4594; 0.5003 0.5025 0.4577; 0.7578 0.7570 0.3827; 0.7546 0.2469 0.3789; 0.2481 0.2443 0.3780; 0.2513 0.7444 0.3728; 0.5039 0.9909 0.3004; 0.4874 0.4866 0.3004; 0.0025 0.9855 0.2936; 0.9899 0.3247 0.2834"}}, "run_times": ["a crystal's r²SCAN+rVV10 relaxation in VASP, with steps from PET-MAD (6 atoms): 218 s on 8 vCPUs (AMD EPYC).", "a search of the faces with the learned potential PET-MAD, 5 runs (18 to 74 atoms): 155 to 382 s each on 16 vCPUs (AMD EPYC, Intel Xeon).", "a film's r²SCAN+rVV10 relaxation in VASP, with steps from PET-MAD (18 atoms): 491 s on 8 vCPUs (Intel Xeon).", "a film's r²SCAN+rVV10 relaxation in VASP, with steps from PET-MAD, 7 runs (74 atoms): 1,524 to 2,216 s each on 16 vCPUs (AMD EPYC, Intel Xeon).", "relaxations with the learned potential PET-MAD (74 atoms): 40 s on 8 vCPUs (AMD EPYC).", "a film's single points in VASP, in r²SCAN+rVV10, r²SCAN, PBEsol and the LDA, with Bader's charges by critic2 (74 atoms): 2,867 s on 16 vCPUs (Intel Xeon).", "a film's one-shot HSE06 single point in VASP, after one in r²SCAN+rVV10 (74 atoms): 2,098 s on 32 vCPUs (Intel Xeon).", "a crystal's single points in VASP, in r²SCAN+rVV10, r²SCAN, PBEsol and the LDA, with Bader's charges by critic2, 3 runs (6 to 24 atoms): 78 to 435 s each on 8 vCPUs (AMD EPYC, Intel Xeon).", "a crystal's one-shot HSE06 single point in VASP, after one in r²SCAN+rVV10 (24 atoms): 330 s on 16 vCPUs (Intel Xeon).", "a crystal's one-shot HSE06 single point in VASP, after one in r²SCAN+rVV10, 2 runs (6 atoms): 182 to 351 s each on 8 vCPUs (AMD EPYC).", "a film's single points in VASP, in r²SCAN+rVV10, r²SCAN, PBEsol and the LDA, with Bader's charges by critic2 (18 atoms): 339 s on 8 vCPUs (AMD EPYC).", "a film's one-shot HSE06 single point in VASP, after one in r²SCAN+rVV10 (18 atoms): 301 s on 16 vCPUs (AMD EPYC).", "a film's HSE06 single point in VASP, after one in r²SCAN+rVV10 (18 atoms): 3,705 s on 32 vCPUs (AMD EPYC).", "a crystal's HSE06 single point in VASP, after one in r²SCAN+rVV10 (6 atoms): 1,736 s on 16 vCPUs (AMD EPYC).", "a molecule's r²SCAN+rVV10 relaxation in VASP, and its single points in the other functionals, 2 runs (2 to 3 atoms): 457 to 496 s each on 16 vCPUs (AMD EPYC)."]}